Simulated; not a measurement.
{"material": "amorphous Sn₅₂Ge₂₈W₂₀ oxide", "nominal_atomic_percent": {"Ge": 8.75, "O": 68.75, "Sn": 16.25, "W": 6.25}, "how_its_cells_were_made": "The learned potential PET-MAD-S 1.6 cooled 6 melts of about 100 atoms (starting temperature 3400 to 3800 K) at 75 to 84 K/ps, with its pressure corrected to DFT's, to 45% of their starting temperature, and then to 300 K in a few ps. VASP, in r²SCAN+rVV10 without spin, then relaxed each glass's atoms and volume at 0 K. Springs kept the hot anions from pairing. So fast a quench leaves more disorder than a real glass has, and the composition may really crystallise or unmix.", "cell": "Number 2 of 6. One cell's values scatter about the glass's.", "atoms_in_the_cell": {"Ge": 9, "O": 68, "Sn": 16, "W": 6}, "structure": {"method": "A learned potential's quench, last relaxed in r²SCAN+rVV10 by our DFT code.", "cubic_cell_side_angstrom": 10.796, "positions_angstrom": {"Ge": [[3.76, 6.84, 0.18], [5.39, 7.33, 8.38], [8.15, 2.58, 7.83], [9.48, 6.44, 3.54], [2.43, 10.53, 9.14], [0.62, 0.84, 1.2], [1.24, 2.63, 8.36], [1.19, 6.9, 1.97], [7.84, 8.03, 10.38]], "O": [[0.02, 1.38, 7.81], [2.39, 0.78, 1.49], [5.13, 2.92, 10.06], [0.52, 2.53, 1.91], [10.02, 4.83, 4.08], [5.37, 3.23, 2.56], [6.42, 5.12, 9.84], [4.42, 5.71, 1.31], [9.76, 0.97, 0.42], [8.23, 1.11, 8.76], [1.86, 0.18, 4.33], [2.58, 1.66, 9.12], [10.11, 9.49, 7.94], [0.94, 10.77, 10.22], [0.95, 8.68, 5.93], [2.63, 3.53, 0.47], [4.07, 4.31, 6.07], [7.75, 6.28, 3.65], [3.93, 10.75, 10.18], [2.25, 8.78, 8.97], [8.19, 1.56, 6.03], [4.25, 6.28, 9.34], [8.23, 9.03, 6.18], [10.66, 7.0, 7.46], [6.91, 1.21, 3.59], [0.4, 2.81, 9.94], [9.14, 9.27, 10.52], [5.98, 10.16, 5.02], [4.57, 1.58, 4.83], [10.79, 2.37, 4.8], [7.5, 6.84, 0.88], [2.6, 6.48, 7.03], [6.96, 3.87, 5.08], [7.39, 1.38, 0.88], [6.91, 9.51, 0.68], [9.15, 3.7, 6.8], [1.64, 4.87, 5.12], [4.72, 8.25, 0.04], [8.68, 2.8, 2.94], [1.39, 5.13, 2.16], [2.14, 7.36, 0.59], [2.28, 10.63, 7.24], [0.79, 4.39, 7.83], [6.01, 7.62, 5.42], [1.74, 7.96, 3.21], [5.8, 5.82, 7.42], [4.88, 1.1, 1.55], [8.74, 3.9, 9.13], [7.17, 4.35, 1.54], [8.54, 6.37, 6.48], [4.16, 9.88, 2.91], [2.85, 2.97, 3.52], [9.88, 4.43, 0.91], [3.47, 8.61, 5.14], [10.19, 10.45, 5.29], [5.26, 5.47, 4.07], [1.0, 5.47, 10.14], [10.0, 7.81, 4.54], [10.74, 10.3, 2.21], [6.42, 3.18, 7.76], [8.34, 9.76, 3.23], [3.46, 4.13, 8.4], [10.2, 7.0, 2.02], [6.85, 8.11, 8.95], [8.94, 6.53, 9.61], [2.02, 2.6, 6.69], [5.61, 7.93, 2.81], [4.61, 8.59, 7.56]], "Sn": [[9.9, 0.16, 9.3], [0.58, 9.38, 3.92], [2.68, 8.56, 7.04], [0.98, 0.95, 6.0], [3.48, 0.97, 3.3], [9.61, 5.39, 7.96], [4.97, 9.89, 1.03], [7.95, 10.66, 4.97], [8.88, 3.16, 4.88], [3.63, 1.88, 0.11], [0.99, 3.66, 3.58], [6.12, 6.01, 2.29], [8.24, 5.03, 0.0], [8.57, 10.43, 1.41], [6.79, 5.82, 5.57], [4.76, 3.5, 4.42]], "W": [[0.84, 4.12, 0.38], [2.43, 4.75, 6.71], [5.09, 8.75, 4.39], [9.92, 8.38, 6.53], [6.99, 2.41, 2.27], [5.28, 4.2, 8.8]]}}, "density": {"method": "The volume that VASP's r²SCAN+rVV10 gave after the learned potential's quench.", "known_error": "It was 4% from the measured density (root mean square) in 45 oxide glasses and dense films.", "g_per_cm3": 6.26}, "thermal_conductivity": {"method": "Calculated by the harmonic theory of Allen and Feldman, in r²SCAN+rVV10 without spin, by our plane-wave PAW DFT code. That relaxed the cell's atoms again at its volume, to 0.003 eV/Å, and found its force constants by perturbation theory, at 500 eV and Γ. They were interpolated to 4×4×4 wavevectors, with the long-ranged forces of the Born charges. A mode's diffusivity sums its couplings to the others by the heat flux, and we gave that sum's delta function a Gaussian's standard deviation of 1.2 meV, which is four spacings of the lower half of the modes. The modes have Bose–Einstein statistics, and the structure is frozen at every temperature. Anharmonicity, the long free paths of sound waves, any electrons' heat and a film's interfaces are left out.", "known_error": "It usually reads low, and it failed its check on films. For about 55 bulk oxide glasses at room temperature, it gave a median 0.8 of the measured value, and 0.65 to 1.1 for eight in ten. About a quarter of those were measured as diffusivities, which we multiplied by our own heat capacities. For 19 oxide and nitride films the median was 0.8 too, but that range was 0.5 to 1.6, and it predicted the changes between one laboratory's films no better than assuming none. In–Zn and In–Ga–Zn oxides read 0.45 to 0.75, and no oxide of Hf or Zr could be checked. Other temperatures are nearly unchecked, and the cold values can be much lower still, as Si₃N₄'s was at 100 K.", "at_300_k_w_per_m_k": 0.707, "along_x_y_and_z_at_300_k_w_per_m_k": [0.656, 0.719, 0.746], "by_temperature_w_per_m_k": {"100 K": 0.377, "150 K": 0.506, "200 K": 0.596, "250 K": 0.661, "300 K": 0.707, "400 K": 0.767, "500 K": 0.801, "600 K": 0.822}}, "dielectric_response": {"method": "Perturbation theory in r²SCAN+rVV10 by our DFT code, on a shifted 2×2×2 mesh, with the ions' part from the harmonic modes at Γ. One soft mode can dominate that part in a cell.", "known_error": "These weren't themselves checked against measurements. In 356 oxide cells both constants were a median 2% above those of a method in VASP, whose static constant erred by about 25% against measured oxides. That one was 1.6 to 1.8 times too high for five of nine films with much La or Zr, and only 0.4 to 0.6 of the four highest measured constants, those of Nb₂O₅, SrTa₂O₆, LaLuO₃ and a bismuth borate.", "electronic_dielectric_constant": 4.06, "static_dielectric_constant": 14.6, "mean_born_charges_e": {"Ge": 3.74, "O": -2.04, "Sn": 4.36, "W": 5.89}}, "run_times": ["r²SCAN+rVV10 relaxation, perturbation theory with a field and Allen–Feldman sums in our DFT code (99 atoms): 568 s on 16 vCPUs (AMD EPYC)."]}